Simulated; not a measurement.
{"formula": "GdTbAg2Se4", "space_group": "Cmm2", "property": "relaxed structure and formation energy", "method": {"name": "r²SCAN", "program": "our DFT code", "known_error": "On compounds of trivalent lanthanides with 4f in the core in our tests, it missed measured volumes by 1.5% and five formation enthalpies by 0.1 eV per atom on average. Its competing phases and elements may have used any of our builds. Put on one zero, their energies agreed within 0.13 meV per atom in nine of ten, but about one magnetic run in fifty ended in another state."}, "notes": ["A learned potential took the relaxation's first steps, and DFT finished it. No distortion of lower symmetry was looked for, except any that an order of spins or orbitals brings, so the crystal may be unstable against one.", "The hull is built from a list of measured and predicted phases of these elements, in the same method. Most of those were relaxed by a learned potential and then loosely by DFT, which in a few left the potential's cell as it was.", "A label such as Se1 counts that element's sites, in the structure's order.", "Our list of phases has no other structure of this formula, so none was compared.", "Tb is calculated as trivalent, with its 4f electrons held in the core, so their moment and levels are left out. Its PAW file is pslibrary's, regenerated with an added f projector that was set by agreement with VASP.", "Holding 4f in the core leaves false steps in formation energy from one lanthanide to the next. The energy above the hull mostly cancels these steps. A frozen 4f shell overstates the lanthanides' contraction. In our r²SCAN tests against measured cells, insulators' volumes were typically 2% too large with Pr or Nd and 1 to 2% too small with Dy to Tm, against 0.5% too large with Y, La or Lu.", "Its gap is called direct or indirect in the zone of the magnetic cell, which is twice as large as the crystal's primitive cell and folds its bands.", "The gap in r²SCAN is typically 20 to 30% too narrow, by our tests.", "r²SCAN can choose the wrong magnetic order, or give one to a crystal that really has none."], "structure": {"cell": {"a": 9.616, "b": 9.623, "c": 4.311}, "sites": [["Ag", "4c", 0.25, 0.25, 0], ["Gd", "2a", 0, 0, 0.2173], ["Tb", "2b", 0, 0.5, 0.7839], ["Se", "4d", 0.2029, 0, 0.7251], ["Se", "4e", 0, 0.2992, 0.2739]], "relaxed_in": "r²SCAN", "before_relaxation": {"source": "a calculated one from the Open Quantum Materials Database", "space_group": "Cmm2", "cell": {"a": 9.598, "b": 9.601, "c": 4.336}, "sites": [["Ag", "4c", 0.25, 0.25, 0], ["Gd", "2a", 0, 0, 0.2039], ["Tb", "2b", 0, 0.5, 0.7961], ["Se", "4d", 0.2023, 0, 0.7168], ["Se", "4e", 0, 0.2982, 0.2832]]}}, "values": {"formation_energy_eV_per_atom": -1.425, "energy_above_hull_meV_per_atom": 0, "band_gap_eV": 1.36, "gap_is_direct": true, "least_direct_gap_eV": 1.36, "density_g_per_cm3": 7.06, "volume_Å3_per_atom": 24.93, "magnetic_order_without_the_4f_moments_of_Tb": "antiferromagnetic", "kind_of_order_is_decided_in_this_method": true, "net_moment_without_the_4f_moments_of_Tb_μB_per_formula_unit": 0.0, "dimensions_of_bonding": 3, "is_polar": true, "nearest_neighbours_Å": {"Ag–Se": 2.72, "Tb–Se": 2.86, "Gd–Se": 2.88}, "neighbours": {"Ag": "4 Se at 2.72 Å [AgSe₄, with angles of 101, 128 and 129°]", "Gd": "6 Se (2 at 2.88, 2 at 2.89 and 2 at 2.93 Å) [GdSe₆ octahedron, angles 83 to 96°]", "Tb": "6 Se (2 at 2.86, 2 at 2.87 and 2 at 2.93 Å) [TbSe₆ octahedron, angles 83 to 96°]", "Se1": "2 Ag at 2.72 Å, 1 Tb at 2.87 Å and 2 Gd at 2.88 and 2.93 Å", "Se2": "2 Ag at 2.72 Å, 2 Tb at 2.86 and 2.93 Å and 1 Gd at 2.89 Å"}, "shortest_distances_of_other_pairs_Å": {"Ag–Tb": 3.53, "Ag–Gd": 3.53}, "lowest_mixture_of_other_formulas": [{"formula": "GdAgSe2", "space_group": "P-42_1m", "share_of_atoms": 0.5, "formation_energy_eV_per_atom": -1.409, "structure_is_from": "Alexandria"}, {"formula": "TbAgSe2", "space_group": "P-42_1m", "share_of_atoms": 0.5, "formation_energy_eV_per_atom": -1.44, "structure_is_by_analogy": true}], "energy_above_that_mixture_meV_per_atom": 0}, "notes_on_the_results": {"notes": ["Through its 4 Se, Ag shares edges with 2 Gd and 2 Tb, and corners with 4 Ag (Ag–Se–Ag 124°), 2 Gd and 2 Tb. Through its 6 Se, Gd shares edges with 4 Ag and 2 Gd, and corners with 4 Ag and 8 Tb. Through its 6 Se, Tb shares edges with 4 Ag and 2 Tb, and corners with 4 Ag and 8 Gd.", "The formation energy is relative to fcc Ag, ferromagnetic hcp Gd, hcp Tb (taken without spin, though weak 5d moments would lower that metal by about 20 meV per atom in r²SCAN with 4f frozen) and trigonal Se."]}, "run_times": {"relaxation_and_ground_state": ["The learned potential PET-OMat, first guess at the structure, which DFT may not use (8 atoms): 10 s on 4 vCPUs (AMD EPYC).", "Our DFT code, r²SCAN single point, 10 runs (spin-polarised): from 15 s (8 atoms, 48 k-points, light settings) to 55 s (8 atoms, 180 k-points) on 4 vCPUs (Intel Xeon), summing to 5.2 min.", "Our DFT code, r²SCAN single point (16 atoms, 90 k-points, spin-polarised): 62 s on 16 vCPUs (Intel Xeon).", "Our DFT code, r²SCAN relaxation (8 atoms, 48 k-points, spin-polarised, 6 steps): 39 s on 4 vCPUs (Intel Xeon).", "Our DFT code, r²SCAN single point with band energies, 2 runs (16 atoms, 90 k-points, spin-polarised): 46 s (bands at 5 k-points) and 2.4 min (bands at 65 k-points) on 16 vCPUs (Intel Xeon).", "Together these used 91 vCPU-minutes."]}}